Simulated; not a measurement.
{"material": "amorphous Si₅₉B₄₁ oxide", "nominal_atomic_percent": {"B": 14.67, "O": 64.22, "Si": 21.11}, "how_its_cells_were_made": "The learned potential PET-MAD-S 1.6 cooled 6 melts of about 100 atoms (starting temperature 4300 to 4500 K) at 120 K/ps, with its pressure corrected to DFT's, to 45% of their starting temperature, and then to 300 K in a few ps. VASP, in r²SCAN+rVV10 without spin, then relaxed each glass's atoms and volume at 0 K. Springs kept the hot anions from pairing. So fast a quench leaves more disorder than a real glass has, and the composition may really crystallise or unmix.", "caution": "Some of these results are doubtful; see the notes after them.", "cell": "Number 5 of 6. One cell's values scatter about the glass's.", "atoms_in_the_cell": {"B": 14, "O": 63, "Si": 21}, "structure": {"method": "A learned potential's quench, last relaxed in r²SCAN+rVV10 by our DFT code.", "cubic_cell_side_angstrom": 11.281, "positions_angstrom": {"B": [[11.03, 10.3, 7.2], [9.39, 6.73, 5.78], [0.24, 4.82, 0.2], [9.49, 3.18, 2.62], [3.11, 4.72, 10.5], [5.29, 4.45, 3.82], [5.13, 9.85, 0.47], [4.07, 2.58, 10.17], [10.28, 0.24, 10.65], [1.26, 10.87, 10.23], [9.68, 4.31, 6.22], [5.02, 9.86, 9.43], [8.5, 7.73, 10.54], [1.87, 9.47, 6.34]], "O": [[8.46, 6.37, 10.58], [6.86, 9.58, 3.94], [2.6, 8.93, 7.33], [8.53, 6.42, 2.65], [6.99, 3.09, 7.76], [9.97, 3.33, 6.88], [10.71, 9.1, 7.81], [7.52, 0.69, 6.96], [3.0, 0.96, 7.2], [0.11, 0.18, 9.84], [5.55, 3.15, 3.45], [0.73, 4.52, 1.46], [6.9, 0.92, 3.42], [8.15, 3.21, 2.84], [6.26, 5.4, 3.63], [10.01, 10.43, 0.14], [4.12, 4.79, 4.42], [2.37, 10.13, 2.62], [1.56, 4.48, 4.01], [6.16, 7.58, 2.31], [5.75, 10.03, 1.67], [9.94, 2.54, 1.51], [2.14, 9.14, 5.04], [11.14, 6.32, 3.13], [3.7, 3.61, 11.01], [3.65, 11.27, 4.77], [8.31, 3.71, 11.0], [8.52, 10.6, 2.19], [9.54, 1.39, 10.57], [4.56, 8.63, 9.09], [0.46, 6.07, 10.95], [8.23, 9.49, 7.0], [4.74, 4.3, 7.77], [1.79, 8.0, 0.99], [4.36, 8.92, 3.7], [3.61, 6.63, 7.78], [6.47, 4.95, 9.66], [0.93, 10.43, 6.56], [9.42, 5.37, 5.48], [8.34, 8.47, 0.4], [10.09, 8.57, 2.27], [2.09, 7.75, 9.66], [9.21, 7.06, 7.08], [5.78, 10.02, 10.57], [3.02, 5.85, 11.26], [2.47, 4.63, 6.49], [1.43, 10.52, 0.25], [5.25, 1.68, 6.15], [2.96, 2.48, 5.05], [7.44, 2.74, 5.25], [10.38, 3.82, 3.43], [4.73, 10.97, 8.68], [2.23, 10.67, 9.28], [10.86, 3.87, 10.75], [3.18, 1.63, 9.81], [8.7, 8.37, 9.36], [5.33, 2.55, 9.67], [3.81, 9.49, 0.44], [6.73, 5.38, 1.01], [10.1, 0.02, 7.08], [9.55, 7.62, 4.76], [8.8, 11.03, 4.84], [2.6, 4.68, 9.21]], "Si": [[1.83, 6.94, 11.04], [7.51, 5.1, 10.9], [0.34, 4.78, 3.01], [5.92, 3.75, 8.74], [5.76, 9.0, 2.92], [7.79, 10.86, 3.6], [9.67, 2.86, 11.22], [9.2, 8.5, 7.84], [7.01, 2.5, 3.71], [3.32, 5.06, 7.8], [2.77, 4.08, 4.99], [2.35, 9.53, 1.12], [6.78, 2.05, 6.55], [3.13, 9.91, 4.03], [3.73, 1.26, 5.77], [6.95, 6.18, 2.4], [9.82, 7.25, 3.18], [3.3, 0.44, 8.69], [9.24, 9.53, 1.24], [8.65, 10.97, 6.46], [3.19, 8.01, 8.49]]}}, "density": {"method": "The volume that VASP's r²SCAN+rVV10 gave after the learned potential's quench.", "known_error": "It was 4% from the measured density (root mean square) in 45 oxide glasses and dense films.", "g_per_cm3": 2.02}, "thermal_conductivity": {"method": "Calculated by the harmonic theory of Allen and Feldman, in r²SCAN+rVV10 without spin, by our plane-wave PAW DFT code. That relaxed the cell's atoms again at its volume, to 0.003 eV/Å, and found its force constants by perturbation theory, at 500 eV and Γ. They were interpolated to 4×4×4 wavevectors, with the long-ranged forces of the Born charges. A mode's diffusivity sums its couplings to the others by the heat flux, and we gave that sum's delta function a Gaussian's standard deviation of 1.7 meV, which is four spacings of the lower half of the modes. The modes have Bose–Einstein statistics, and the structure is frozen at every temperature. Anharmonicity, the long free paths of sound waves, any electrons' heat and a film's interfaces are left out.", "known_error": "It usually reads low, and it failed its check on films. For about 55 bulk oxide glasses at room temperature, it gave a median 0.8 of the measured value, and 0.65 to 1.1 for eight in ten. About a quarter of those were measured as diffusivities, which we multiplied by our own heat capacities. For 19 oxide and nitride films the median was 0.8 too, but that range was 0.5 to 1.6, and it predicted the changes between one laboratory's films no better than assuming none. In–Zn and In–Ga–Zn oxides read 0.45 to 0.75, and no oxide of Hf or Zr could be checked. Other temperatures are nearly unchecked, and the cold values can be much lower still, as Si₃N₄'s was at 100 K.", "at_300_k_w_per_m_k": 0.777, "along_x_y_and_z_at_300_k_w_per_m_k": [0.649, 0.868, 0.814], "by_temperature_w_per_m_k": {"100 K": 0.398, "150 K": 0.542, "200 K": 0.643, "250 K": 0.719, "300 K": 0.777, "400 K": 0.86, "500 K": 0.915, "600 K": 0.953}}, "dielectric_response": {"method": "Perturbation theory in r²SCAN+rVV10 by our DFT code, on a shifted 2×2×2 mesh, with the ions' part from the harmonic modes at Γ. One soft mode can dominate that part in a cell.", "known_error": "These weren't themselves checked against measurements. In 356 oxide cells both constants were a median 2% above those of a method in VASP, whose static constant erred by about 25% against measured oxides. That one was 1.6 to 1.8 times too high for five of nine films with much La or Zr, and only 0.4 to 0.6 of the four highest measured constants, those of Nb₂O₅, SrTa₂O₆, LaLuO₃ and a bismuth borate.", "electronic_dielectric_constant": 2.09, "static_dielectric_constant": 3.57, "mean_born_charges_e": {"B": 2.13, "O": -1.56, "Si": 3.25}}, "notes_on_the_results": {"caution": ["In this cell, as last relaxed in r²SCAN+rVV10 by our DFT code, boron has only two neighbours within 2 Å at 1 of 14 sites. The learned potential's fast quench often leaves such atoms, which a real glass needn't have. In r²SCAN+rVV10, cells with them typically have a harmonic mode at 1,800 to 2,100 cm⁻¹, which cells without them lack."]}, "run_times": ["r²SCAN+rVV10 relaxation, perturbation theory with a field and Allen–Feldman sums in our DFT code (98 atoms): 437 s on 16 vCPUs (AMD EPYC)."]}